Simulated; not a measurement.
{"formula": "KHgRhCl6", "space_group": "P-31c", "property": "orbital make-up of the electronic states", "method": {"name": "r²SCAN+rVV10, with Löwdin's projections of the states", "program": "our DFT code", "known_error": "In our tests on 61 crystals, our DFT code and VASP agreed within 0.05 eV on a centre and 1 point on a share nine times in ten, but another choice of orbitals often changes a share by 10 to 60% of itself, and typically moves a centre by 0.1 eV, or by 0.3 for an early metal's d and 0.7 for a metal's p."}, "notes": ["Our DFT code projects the states on free atoms' orbitals, made orthogonal by Löwdin's method, and our own script averages over energy, so counts and shares are approximate.", "A shell's centre is the mean energy of the middle 80% of its filled states, over all its element's atoms, and its marks are the means around their 10% and 90% points. Its count includes its share of the bonds, so a formally empty shell has one too.", "Energies are from the valence-band top, and states are counted down to −12 eV, or −17 for K 3p, Hg 5d and Cl 3p. A shell may have gaps between its marks, so its centre is a mean and needn't be a level. Weight in a distant band can pull a mark far out, and the centre too.", "The shares of the highest filled and the lowest empty state are means over any states that are degenerate with them. Those within 0.3 eV can differ, since a flatter band nearby can outweigh that state.", "The rest of the states lies in shells that aren't named, such as most elements' outer s, or in no orbital, as between the atoms. Most metals' empty p shells aren't projected on, so their neighbours' counts and shares take in part of that weight.", "These states are calculated without spin–orbit coupling, which would split Hg 5d.", "The remaining notes are on the crystal's structure and ground state.", "In our tests on compounds of Rh, Ir, Pd, Pt or Au with oxygen or a halogen, the gap in r²SCAN+rVV10 was typically 30 to 50% narrower than HSE06's, which may itself be too wide."], "structure": {"cell": {"a": 6.609, "c": 12.903}, "sites": [["K", "2b", 0, 0, 0], ["Hg", "2c", "1/3", "2/3", 0.25], ["Rh", "2d", "2/3", "1/3", 0.25], ["Cl", "12i", 0.0392, 0.3855, 0.6442]], "relaxed_in": "r²SCAN+rVV10", "starting_structure": "a calculated one from the Alexandria database"}, "values": {"filled_shells": {"K 3p": {"electrons_per_atom": 6.0, "centre_eV": -12.04, "lower_mark_eV": -12.1, "upper_mark_eV": -12.0}, "Hg 5d": {"electrons_per_atom": 10.0, "centre_eV": -5.49, "lower_mark_eV": -5.9, "upper_mark_eV": -3.4}, "Rh 4d": {"electrons_per_atom": 7.6, "centre_eV": -2.02, "lower_mark_eV": -4.4, "upper_mark_eV": -0.1}, "Cl 3p": {"electrons_per_atom": 5.5, "centre_eV": -2.39, "lower_mark_eV": -4.6, "upper_mark_eV": -0.6}}, "shares_within_0.3_eV_of_the_valence_band_top_percent": {"Rh 4d": 56, "Cl 3p": 41, "Hg 5d": 1, "the rest": 2}, "shares_within_0.3_eV_of_the_conduction_band_bottom_percent": {"Rh 4d": 50, "Cl 3p": 42, "the rest": 7}, "shares_of_the_highest_filled_state_percent": {"Rh 4d": 54, "Cl 3p": 44, "Hg 5d": 1, "the rest": 1}, "shares_of_the_lowest_empty_state_percent": {"Rh 4d": 51, "Cl 3p": 40, "the rest": 9}}, "ground_state": {"method": "r²SCAN+rVV10", "program": "our DFT code", "energy_above_hull_meV_per_atom": 32, "magnetic_order": "none"}, "notes_on_the_results": {"notes": ["The highest energy at which K 3p holds most of the states is −11.98 eV, and the next band begins 6.10 eV above that."]}, "run_times": {"this_property": ["Our DFT code, r²SCAN+rVV10 single point with density of states (18 atoms, 75 k-points, 500-point k-mesh for the density of states): 33 s on 16 vCPUs (Intel Xeon)."]}}